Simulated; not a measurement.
{"material": "GaN/In₀.₁₂₅Al₀.₆₈₇₅Ga₀.₁₈₇₅N on ZnO(10−10)", "family": "junctions of wurtzite nitrides and oxides", "design": {"substrate": "ZnO", "face": "10-10", "first": "GaN", "second": "In0.125Al0.6875Ga0.1875N"}, "junction": "GaN/In₀.₁₂₅Al₀.₆₈₇₅Ga₀.₁₈₇₅N on ZnO(10−10)", "substrate": "ZnO", "face": "10-10", "method": "VASP 6.6.1, with our DFT code for larger cells. Each layer is strained to the substrate's lattice and relaxed in r²SCAN+rVV10. Its band edges are HSE06's, plus the shift that spin–orbit coupling gives the valence edge in r²SCAN. A superlattice of the two, relaxed in r²SCAN, lines them up. An alloy's conduction edge is the centre of its lowest unfolded valley. For the second layer, our DFT code then relaxed the small cell and several random ones of 256 atoms in r²SCAN+rVV10, under the same strain, and calculated their levels in HSE06. The random cells' mean edges take the place of the small cell's. They are lined up with that cell by the mean potential at their atoms. The two programs' energies are matched at the small cell's highest filled and lowest empty levels, and our DFT code's unfolded weights are scaled to match VASP's in the small cell. The superlattice, the spin–orbit shift and the structures that are shown are the small cell's.", "check_against_measurements": {"summary": "Against ten measured wurtzite junctions, all with GaN or ZnO as one side, changes in the barrier for holes were worse than predicting none. That comes from ScAlN on GaN, which missed a second-hand value (Jin et al., 2020, as quoted by Lonergan et al., 2026) by 0.79 eV. Our DFT code gives the same barrier within 0.01, and the cause is unchecked. Scandium was left out of these rules after that was seen. The other nine missed by 0.07 on average, where their measured barriers average only 0.11 and none is over 0.25, so they miss the bar too. Of four barriers for electrons, two came out at about half the measured value, and one at over twice it. Larger barriers are unchecked, and the gaps weren't scored.", "properties": {"barrier for electrons": {"bar": "missed, with only four measured junctions against the six needed, which were 0.18 eV off on barriers that average 0.33", "least_change_taken_as_resolved": "0.35 eV"}, "barrier for holes": {"bar": "missed, with an error in a change of 0.25 eV, or 0.09 without one junction with scandium, where predicting no change has 0.17 and the bar is half of that", "least_change_taken_as_resolved": "0.35 eV"}}, "failed": {"barrier for holes, counting one junction with scandium, which was then left out of the family": "an error in a change of 0.25 eV, against a bar of 0.09 and 0.17 for predicting no change"}}, "limits": "The atoms are at rest and the interfaces abrupt. Each layer is taken as coherent and uniform, whether or not it could be grown so. This method's gaps are mostly too small, by up to about 0.3 eV in cubic III–V compounds, 0.5 in cubic II–VI ones and 0.9 in ZnO, so it can close a narrow gap that is really open. In the second layer, the small cell lines indium up in a chain, which tends to lift and split its top valence levels. That is why the edges are from larger cells. The splitting and the structures that are shown, the superlattice's too, have the chain, and aren't the random alloy's. The random cells' standard errors are only from the scatter between them, and their edges aren't known to have converged with their size. In the second layer, the highest level of some random cells is a tail state with little of Γ's weight, and their band itself lies lower. The check against measurements was made without the larger cells, so it doesn't test that step.", "definition": "A barrier is the step in energy that a carrier meets in passing from the first layer into the second, as the mean of the superlattice's two interfaces. For electrons it is the second layer's conduction edge less the first's, and for holes the first layer's valence edge less the second's.", "barriers_eV": {"HSE06": {"electrons": 0.312, "holes": 0.346}, "HSE06 with spin–orbit coupling": {"electrons": 0.312, "holes": 0.348}}, "alignment_as_calculated": "of type I, with both carriers in the first layer, though its smaller barrier is near enough to zero for the method's error to change the type", "first_layer": {"material": "GaN", "cell": "four atoms", "unstrained_a_by_Vegards_law_A": 3.182, "mean_strain_in_plane_percent": 1.04, "strain_along_growth_axis_percent": -0.72, "mean_tensile_stress_in_plane_GPa": 4.0, "mean_bond_lengths_A": {"Ga–N": 1.956}, "band_gap_eV": {"HSE06": 3.047, "HSE06 with spin–orbit coupling": 3.047}, "HSE06_valleys_above_conduction_edge_eV": {"Γ": [0.0], "U": [2.27, 2.16, 2.27], "M": [3.37, 2.97, 3.37], "K": [3.2]}, "r2SCAN_splitting_of_top_two_valence_bands_eV": 0.112, "structure_before_relaxing": {"cell_A": [[5.214, 0.0, 0.0], [0.0, 3.228, 0.0], [0.0, -1.614, 2.739]], "symbols": ["Ga", "N", "Ga", "N"], "positions_A": [[1.304, 0.0, 1.826], [3.259, 0.0, 1.826], [3.91, 1.614, 0.913], [0.652, 1.614, 0.913]]}, "structure_after_relaxing": {"cell_A": [[5.214, 0.0, 0.0], [0.0, 3.228, 0.0], [0.0, -1.614, 2.736]], "symbols": ["Ga", "N", "Ga", "N"], "positions_A": [[1.3, 0.0, 1.821], [3.262, 0.0, 1.812], [3.907, 1.614, 0.915], [0.655, 1.614, 0.924]]}}, "second_layer": {"material": "In0.125Al0.6875Ga0.1875N", "cell": "one special quasirandom structure of 32 atoms, and 12 random cells of 256 for its edges", "unstrained_a_by_Vegards_law_A": 3.172, "mean_strain_in_plane_percent": 1.97, "strain_along_growth_axis_percent": -1.35, "mean_tensile_stress_in_plane_GPa": 6.7, "mean_bond_lengths_A": {"Al–N": 1.918, "Ga–N": 1.972, "In–N": 2.108}, "band_gap_eV": {"HSE06": 3.704, "HSE06 with spin–orbit coupling": 3.706}, "standard_errors_of_the_random_cells_mean_eV": {"valence_edge": 0.019, "conduction_edge": 0.005, "gap": 0.021}, "small_cells_HSE06_valleys_above_its_own_conduction_edge_eV": {"Γ": [0.0], "U": [1.75, 1.64, 1.72], "K": [2.23], "M": [2.72, 2.38, 2.68]}, "small_cells_r2SCAN_splitting_of_top_two_valence_bands_by_strain_and_its_low_symmetry_eV": 0.344, "small_cells_own_highest_level_above_the_valence_edge_eV": 0.356, "structure_before_relaxing": {"cell_A": [[10.428, 0.0, 0.0], [0.0, 6.456, 0.0], [0.0, -3.228, 5.43]], "symbols": ["In", "N", "Al", "N", "In", "N", "Al", "N", "Ga", "N", "Al", "N", "Al", "N", "Ga", "N", "Al", "N", "Al", "N", "Ga", "N", "Al", "N", "Al", "N", "Al", "N", "Al", "N", "Al", "N"], "positions_A": [[1.304, 0.0, 1.81], [3.259, 0.0, 1.81], [3.91, 1.614, 0.905], [0.652, 1.614, 0.905], [1.304, -1.614, 4.525], [3.259, -1.614, 4.525], [3.91, 0.0, 3.62], [0.652, 0.0, 3.62], [1.304, 3.228, 1.81], [3.259, 3.228, 1.81], [3.91, 4.842, 0.905], [0.652, 4.842, 0.905], [1.304, 1.614, 4.525], [3.259, 1.614, 4.525], [3.91, 3.228, 3.62], [0.652, 3.228, 3.62], [6.518, 0.0, 1.81], [8.473, 0.0, 1.81], [9.124, 1.614, 0.905], [5.866, 1.614, 0.905], [6.518, -1.614, 4.525], [8.473, -1.614, 4.525], [9.124, 0.0, 3.62], [5.866, 0.0, 3.62], [6.518, 3.228, 1.81], [8.473, 3.228, 1.81], [9.124, 4.842, 0.905], [5.866, 4.842, 0.905], [6.518, 1.614, 4.525], [8.473, 1.614, 4.525], [9.124, 3.228, 3.62], [5.866, 3.228, 3.62]]}, "structure_after_relaxing": {"cell_A": [[10.428, 0.0, 0.0], [0.0, 6.456, 0.0], [0.0, -3.228, 5.42]], "symbols": ["In", "N", "Al", "N", "In", "N", "Al", "N", "Ga", "N", "Al", "N", "Al", "N", "Ga", "N", "Al", "N", "Al", "N", "Ga", "N", "Al", "N", "Al", "N", "Al", "N", "Al", "N", "Al", "N"], "positions_A": [[1.331, 0.008, 1.788], [3.493, 0.002, 1.788], [4.016, 1.627, 0.916], [0.463, 1.713, 0.972], [1.314, -1.601, 4.497], [3.474, -1.575, 4.522], [4.002, 0.021, 3.624], [0.489, 0.138, 3.69], [1.265, 3.22, 1.799], [3.298, 3.221, 1.751], [3.961, 4.826, 0.895], [0.55, 4.753, 0.84], [1.25, 1.598, 4.518], [3.234, 1.567, 4.528], [3.953, 3.2, 3.615], [0.567, 3.098, 3.609], [6.512, -0.005, 1.801], [8.442, -0.009, 1.787], [9.025, 1.628, 0.919], [5.921, 1.625, 0.962], [6.531, -1.614, 4.507], [8.511, -1.62, 4.492], [9.04, 0.023, 3.618], [5.909, 0.05, 3.614], [6.529, 3.235, 1.803], [8.433, 3.24, 1.8], [9.056, 4.828, 0.9], [5.891, 4.831, 0.913], [6.531, 1.614, 4.523], [8.43, 1.621, 4.511], [9.069, 3.204, 3.609], [5.927, 3.181, 3.608]]}}, "superlattice_before_relaxing": {"cell_A": [[10.428, 0.0, 0.0], [0.0, 6.456, 0.0], [0.0, 0.0, 21.784]], "symbols": ["Ga", "N", "Ga", "N", "Ga", "N", "Ga", "N", "Ga", "N", "Ga", "N", "Ga", "N", "Ga", "N", "Ga", "N", "Ga", "N", "Ga", "N", "Ga", "N", "Ga", "N", "Ga", "N", "Ga", "N", "Ga", "N", "Ga", "N", "Ga", "N", "Ga", "N", "Ga", "N", "Ga", "N", "Ga", "N", "Ga", "N", "Ga", "N", "Ga", "N", "Ga", "N", "Ga", "N", "Ga", "N", "Ga", "N", "Ga", "N", "Ga", "N", "Ga", "N", "In", "N", "Al", "N", "In", "N", "Al", "N", "Ga", "N", "Al", "N", "Al", "N", "Ga", "N", "Al", "N", "Al", "N", "Ga", "N", "Al", "N", "Al", "N", "Al", "N", "Al", "N", "Al", "N", "In", "N", "Al", "N", "In", "N", "Al", "N", "Ga", "N", "Al", "N", "Al", "N", "Ga", "N", "Al", "N", "Al", "N", "Ga", "N", "Al", "N", "Al", "N", "Al", "N", "Al", "N", "Al", "N"], "positions_A": [[1.3, 0.0, 1.821], [3.262, 0.0, 1.812], [3.907, 1.614, 0.915], [0.655, 1.614, 0.924], [1.3, 4.842, 4.556], [3.262, 4.842, 4.548], [3.907, -0.0, 3.651], [0.655, 0.0, 3.66], [1.3, 3.228, 7.292], [3.262, 3.228, 7.284], [3.907, 4.842, 6.387], [0.655, 4.842, 6.396], [1.3, 1.614, 10.028], [3.262, 1.614, 10.02], [3.907, 3.228, 9.123], [0.655, 3.228, 9.132], [1.3, 3.228, 1.821], [3.262, 3.228, 1.812], [3.907, 4.842, 0.915], [0.655, 4.842, 0.924], [1.3, 1.614, 4.556], [3.262, 1.614, 4.548], [3.907, 3.228, 3.651], [0.655, 3.228, 3.66], [1.3, -0.0, 7.292], [3.262, 0.0, 7.284], [3.907, 1.614, 6.387], [0.655, 1.614, 6.396], [1.3, 4.842, 10.028], [3.262, 4.842, 10.02], [3.907, -0.0, 9.123], [0.655, -0.0, 9.132], [6.514, 0.0, 1.821], [8.476, 0.0, 1.812], [9.121, 1.614, 0.915], [5.869, 1.614, 0.924], [6.514, 4.842, 4.556], [8.476, 4.842, 4.548], [9.121, -0.0, 3.651], [5.869, 0.0, 3.66], [6.514, 3.228, 7.292], [8.476, 3.228, 7.284], [9.121, 4.842, 6.387], [5.869, 4.842, 6.396], [6.514, 1.614, 10.028], [8.476, 1.614, 10.02], [9.121, 3.228, 9.123], [5.869, 3.228, 9.132], [6.514, 3.228, 1.821], [8.476, 3.228, 1.812], [9.121, 4.842, 0.915], [5.869, 4.842, 0.924], [6.514, 1.614, 4.556], [8.476, 1.614, 4.548], [9.121, 3.228, 3.651], [5.869, 3.228, 3.66], [6.514, -0.0, 7.292], [8.476, 0.0, 7.284], [9.121, 1.614, 6.387], [5.869, 1.614, 6.396], [6.514, 4.842, 10.028], [8.476, 4.842, 10.02], [9.121, -0.0, 9.123], [5.869, -0.0, 9.132], [1.331, 0.008, 12.731], [3.493, 0.002, 12.732], [4.016, 1.627, 11.86], [0.463, 1.713, 11.916], [1.314, 4.855, 15.441], [3.474, 4.881, 15.466], [4.002, 0.021, 14.568], [0.489, 0.138, 14.634], [1.265, 3.22, 12.743], [3.298, 3.221, 12.694], [3.961, 4.826, 11.839], [0.55, 4.753, 11.784], [1.25, 1.598, 15.461], [3.234, 1.567, 15.472], [3.953, 3.2, 14.559], [0.567, 3.098, 14.552], [6.512, 6.451, 12.744], [8.442, 6.447, 12.731], [9.025, 1.628, 11.862], [5.921, 1.625, 11.905], [6.531, 4.842, 15.451], [8.511, 4.836, 15.436], [9.04, 0.023, 14.562], [5.909, 0.05, 14.558], [6.529, 3.235, 12.747], [8.433, 3.24, 12.743], [9.056, 4.828, 11.844], [5.891, 4.831, 11.856], [6.531, 1.614, 15.466], [8.43, 1.621, 15.455], [9.069, 3.204, 14.553], [5.927, 3.181, 14.552], [1.331, 3.236, 18.151], [3.493, 3.23, 18.152], [4.016, 4.855, 17.28], [0.463, 4.941, 17.336], [1.314, 1.627, 20.861], [3.474, 1.653, 20.886], [4.002, 3.249, 19.988], [0.489, 3.366, 20.054], [1.265, 6.448, 18.163], [3.298, 6.449, 18.115], [3.961, 1.598, 17.259], [0.55, 1.525, 17.204], [1.25, 4.826, 20.882], [3.234, 4.795, 20.892], [3.953, 6.428, 19.979], [0.567, 6.326, 19.973], [6.512, 3.223, 18.165], [8.442, 3.219, 18.151], [9.025, 4.856, 17.282], [5.921, 4.853, 17.326], [6.531, 1.614, 20.871], [8.511, 1.608, 20.856], [9.04, 3.251, 19.982], [5.909, 3.278, 19.978], [6.529, 0.007, 18.167], [8.433, 0.012, 18.163], [9.056, 1.6, 17.264], [5.891, 1.603, 17.276], [6.531, 4.842, 20.887], [8.43, 4.849, 20.875], [9.069, 6.432, 19.973], [5.927, 6.409, 19.972]]}, "superlattice_after_relaxing": {"cell_A": [[10.428, 0.0, 0.0], [0.0, 6.456, 0.0], [0.0, 0.0, 21.784]], "symbols": ["Ga", "N", "Ga", "N", "Ga", "N", "Ga", "N", "Ga", "N", "Ga", "N", "Ga", "N", "Ga", "N", "Ga", "N", "Ga", "N", "Ga", "N", "Ga", "N", "Ga", "N", "Ga", "N", "Ga", "N", "Ga", "N", "Ga", "N", "Ga", "N", "Ga", "N", "Ga", "N", "Ga", "N", "Ga", "N", "Ga", "N", "Ga", "N", "Ga", "N", "Ga", "N", "Ga", "N", "Ga", "N", "Ga", "N", "Ga", "N", "Ga", "N", "Ga", "N", "In", "N", "Al", "N", "In", "N", "Al", "N", "Ga", "N", "Al", "N", "Al", "N", "Ga", "N", "Al", "N", "Al", "N", "Ga", "N", "Al", "N", "Al", "N", "Al", "N", "Al", "N", "Al", "N", "In", "N", "Al", "N", "In", "N", "Al", "N", "Ga", "N", "Al", "N", "Al", "N", "Ga", "N", "Al", "N", "Al", "N", "Ga", "N", "Al", "N", "Al", "N", "Al", "N", "Al", "N", "Al", "N"], "positions_A": [[1.301, -0.012, 1.88], [3.273, 0.003, 1.795], [3.955, 1.621, 0.915], [0.602, 1.616, 1.123], [1.305, 4.847, 4.59], [3.269, 4.846, 4.56], [3.912, 0.0, 3.648], [0.656, -0.011, 3.704], [1.304, 3.23, 7.274], [3.269, 3.229, 7.307], [3.914, 4.845, 6.404], [0.653, 4.848, 6.411], [1.295, 1.636, 9.982], [3.277, 1.612, 10.093], [3.903, 3.229, 9.157], [0.656, 3.232, 9.084], [1.297, 3.257, 1.867], [3.269, 3.232, 1.806], [3.902, 4.84, 0.877], [0.679, 4.864, 0.912], [1.299, 1.617, 4.565], [3.267, 1.615, 4.554], [3.911, 3.233, 3.653], [0.657, 3.248, 3.699], [1.3, 0.0, 7.299], [3.266, 0.001, 7.312], [3.911, 1.613, 6.4], [0.656, 1.611, 6.399], [1.292, 4.816, 10.012], [3.277, 4.842, 10.103], [3.901, -0.003, 9.16], [0.661, -0.007, 9.133], [6.517, -0.015, 1.806], [8.473, -0.012, 1.81], [9.092, 1.616, 0.922], [5.909, 1.616, 0.917], [6.515, 4.844, 4.563], [8.474, 4.845, 4.561], [9.121, -0.002, 3.653], [5.873, -0.002, 3.65], [6.513, 3.228, 7.307], [8.474, 3.228, 7.302], [9.119, 4.844, 6.402], [5.873, 4.844, 6.407], [6.512, 1.615, 10.048], [8.468, 1.615, 10.06], [9.117, 3.228, 9.146], [5.866, 3.23, 9.15], [6.518, 3.249, 1.805], [8.476, 3.249, 1.806], [9.125, 4.849, 0.877], [5.876, 4.846, 0.849], [6.516, 1.616, 4.553], [8.478, 1.617, 4.551], [9.121, 3.237, 3.652], [5.873, 3.235, 3.65], [6.515, 0.001, 7.312], [8.478, 0.002, 7.309], [9.119, 1.615, 6.398], [5.873, 1.613, 6.401], [6.514, 4.839, 10.061], [8.475, 4.838, 10.072], [9.117, -0.002, 9.156], [5.867, -0.004, 9.156], [1.323, 0.023, 12.673], [3.476, 0.002, 12.749], [3.968, 1.622, 11.863], [0.514, 1.715, 11.731], [1.304, 4.842, 15.413], [3.466, 4.877, 15.454], [3.994, 0.021, 14.57], [0.495, 0.14, 14.596], [1.272, 3.195, 12.696], [3.292, 3.222, 12.699], [3.966, 4.831, 11.877], [0.527, 4.735, 11.794], [1.255, 1.593, 15.448], [3.232, 1.567, 15.464], [3.951, 3.197, 14.557], [0.565, 3.074, 14.509], [6.507, 6.463, 12.757], [8.447, 6.457, 12.731], [9.052, 1.628, 11.855], [5.881, 1.624, 11.91], [6.532, 4.84, 15.444], [8.519, 4.832, 15.423], [9.045, 0.024, 14.558], [5.906, 0.051, 14.566], [6.524, 3.218, 12.76], [8.435, 3.221, 12.745], [9.054, 4.822, 11.873], [5.883, 4.829, 11.931], [6.532, 1.611, 15.469], [8.432, 1.616, 15.45], [9.07, 3.193, 14.548], [5.927, 3.174, 14.561], [1.324, 3.23, 18.188], [3.485, 3.229, 18.126], [4.01, 4.852, 17.262], [0.473, 4.93, 17.327], [1.305, 1.603, 20.927], [3.447, 1.655, 20.813], [4.001, 3.249, 19.952], [0.488, 3.361, 20.118], [1.27, 6.449, 18.154], [3.298, 6.449, 18.084], [3.959, 1.599, 17.244], [0.553, 1.53, 17.196], [1.267, 4.852, 20.897], [3.215, 4.796, 20.806], [3.952, 6.432, 19.94], [0.563, 6.331, 19.968], [6.514, 3.222, 18.15], [8.448, 3.217, 18.137], [9.031, 4.853, 17.269], [5.919, 4.85, 17.314], [6.53, 1.612, 20.848], [8.517, 1.606, 20.811], [9.044, 3.252, 19.966], [5.908, 3.276, 19.958], [6.528, 0.007, 18.148], [8.434, 0.01, 18.139], [9.061, 1.6, 17.252], [5.891, 1.603, 17.27], [6.527, 4.847, 20.849], [8.424, 4.854, 20.817], [9.074, 6.433, 19.94], [5.925, 6.414, 19.946]]}, "run_times": ["r²SCAN+rVV10 relaxation of the 32-atom cell in our DFT code (32 atoms): 18 s on 16 vCPUs (Intel Xeon).", "HSE06 levels of the 32-atom cell in our DFT code (32 atoms): 24 s on 16 vCPUs (AMD EPYC).", "r²SCAN+rVV10 relaxation of a random cell of 256 atoms in our DFT code, 12 runs (256 atoms): 117 to 757 s each on 32 vCPUs (AMD EPYC, Intel Xeon).", "HSE06 levels of a random cell of 256 atoms in our DFT code, 6 runs (256 atoms): 84 to 317 s each on 32 vCPUs (AMD EPYC, Intel Xeon).", "HSE06 levels of a random cell of 256 atoms in our DFT code, 6 runs (256 atoms): 14 to 15 s each on one H100."]}